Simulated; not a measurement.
{"material": "bilayer Cr₃Se₄", "family": "van der Waals bilayers", "design": {"layer": "Cr3Se4"}, "joint": "bilayer Cr₃Se₄", "method": "Two layers in vacuum, at 0 K, with their atoms and lattice relaxed in r²SCAN+rVV10 (PAW, 500 eV, and 700 eV for the lattice). They are also pressed up to 1.2 Å closer and relaxed again, and the lower minimum is kept. Stiffnesses are those between the layers' centres of mass, with each plane of atoms free to move as a whole, and that for shear is the mean of two directions. The parted layers keep the joint's lattice. Where a crystal has two unlike gaps that alternate, only one is calculated. Band gaps are found on a k-mesh, where any spin–orbit shift is r²SCAN's, and any shift to HSE06 is interpolated from a mesh that may be coarser. Energies and forces have no spin–orbit coupling or dipole correction. No other stacking, magnetic order or charge-density wave is sought.", "check_against_measurements": {"summary": "Against the shear modes of few-layer graphene, hBN and 18 stacks of chalcogenides, measured by Raman scattering or pump and probe, the mean shear stiffness was 38% off in a change between two of them, and it met the check's bar only without Bi₂Te₃ (Zhao et al., 2014), which had been set aside beforehand. It was too low in every case, and by 26 to 62% in the tellurides, among them MnBi₂Te₄ (Bartram et al., 2022), the only magnet or ternary, and one crystal's softer direction was threefold off (Froehlicher et al., 2017). Against breathing modes the normal stiffness was too low in 17 of 20 crystals, and most of its error is from Bi₂Te₃ and MnBi₂Te₄, whose measurements others contradict. The gap was 0.15 Å wider on average than 26 bulk crystals' (Crystallography Open Database), or 0.08 Å without the four whose outermost atoms are pnictogens. The work of separation missed its bar, and at 0.19 J/m² off in a change did no better than predicting none.", "properties": {"shear stiffness": {"bar": "met", "least_change_taken_as_resolved": "40%"}, "normal stiffness": {"bar": "missed, with an error in a change of 76% on all 20 crystals, against a bar of 28%, and 104% for predicting no change", "least_change_taken_as_resolved": "80%"}, "gap between the layers": {"bar": "missed, with an error in a change of 0.33 Å, against a bar of 0.15, and 0.64 for predicting no change", "least_change_taken_as_resolved": "0.35 Å"}}, "failed": {"work of separation": "an error in a change of 0.19 J/m², against a bar of 0.10 and 0.19 for predicting no change"}}, "start": "The layers began as they lie in a library's structure of the crystal, which a learned potential had relaxed. The library doesn't list that structure as measured. Their gap began at 3.64 Å. Once relaxed, they were pressed 1.2 Å closer and relaxed again, which led to the same energy, within 0.002 J/m².", "spins": "The spins began parallel. The cell's moment is 20.00 μB.", "k_mesh": [17, 17], "values": {"normal_stiffness_GPa_per_nm": 56.7, "breathing_mode_per_cm": 21.6, "breathing_mode_share_of_rigid_motion": 0.99, "shear_stiffness_GPa_per_nm": 19.0, "shear_modes_per_cm": [12.5, 12.5], "gap_between_outermost_nuclei_angstrom": 3.013, "nearest_atoms": "Se–Se", "nearest_distance_angstrom": 3.68, "work_of_separation_J_per_m2": 0.372, "rigid_pull_angstrom_and_J_per_m2": [[-0.3595, 0.065], [-0.1795, 0.0135], [0.0005, 0.0], [0.1805, 0.0096], [0.3605, 0.0321], [0.5405, 0.0608], [0.7205, 0.0914], [0.9005, 0.1216], [1.0805, 0.1497]], "one_layer_as_it_lies_in_the_joint": {"method": "r²SCAN+rVV10 without spin–orbit coupling", "band_gap_eV": 0}, "bilayer": {"method": "r²SCAN+rVV10 without spin–orbit coupling", "band_gap_eV": 0}}, "structure_before_relaxing": {"lattice_angstrom": [[3.6857, 0.0, 0.0], [-1.8429, 3.1919, 0.0], [0.0, 0.0, 37.8]], "symbols": ["Cr", "Se", "Se", "Cr", "Cr", "Se", "Se", "Cr", "Se", "Se", "Cr", "Cr", "Se", "Se"], "positions_angstrom": [[0.0, 0.0, 12.615], [1.843, 1.064, 14.124], [0.0, 2.128, 11.106], [0.0, 0.0, 15.823], [0.0, 0.0, 9.407], [0.0, 2.128, 17.082], [1.843, 1.064, 8.148], [0.0, 0.0, 25.185], [1.843, 1.064, 26.694], [0.0, 2.128, 23.676], [0.0, 0.0, 28.393], [0.0, 0.0, 21.977], [0.0, 2.128, 29.652], [1.843, 1.064, 20.718]], "layer": [0, 0, 0, 0, 0, 0, 0, 1, 1, 1, 1, 1, 1, 1]}, "structure": {"lattice_angstrom": [[3.6606, 0.0, 0.0], [-1.8303, 3.1701, 0.0], [0.0, 0.0, 37.8]], "symbols": ["Cr", "Se", "Se", "Cr", "Cr", "Se", "Se", "Cr", "Se", "Se", "Cr", "Cr", "Se", "Se"], "positions_angstrom": [[0.0, 0.0, 12.926], [1.83, 1.057, 14.472], [0.0, 2.113, 11.382], [0.0, 0.0, 16.111], [0.0, 0.0, 9.739], [0.0, 2.113, 17.393], [1.83, 1.057, 8.454], [0.0, 0.0, 24.873], [1.83, 1.057, 26.417], [0.0, 2.113, 23.328], [0.0, 0.0, 28.06], [0.0, 0.0, 21.688], [0.0, 2.113, 29.345], [1.83, 1.057, 20.406]], "layer": [0, 0, 0, 0, 0, 0, 0, 1, 1, 1, 1, 1, 1, 1]}, "run_times": ["r²SCAN+rVV10 relaxation of the lattice in the DFT code, 2 runs (14 atoms): 338 to 544 s each on 16 vCPUs (Intel Xeon).", "r²SCAN+rVV10 relaxation, 3 runs (7 to 14 atoms): 40 to 63 s each on 16 vCPUs (AMD EPYC).", "r²SCAN+rVV10 single points, 73 runs (14 atoms): 21 to 456 s each on 16 vCPUs (AMD EPYC, Intel Xeon).", "a step, with no result, 17 runs: 324 to 576 s each on 16 vCPUs (AMD EPYC).", "r²SCAN+rVV10 relaxation of the lattice in the DFT code, 2 runs (14 atoms): 500 to 562 s each on 16 vCPUs (AMD EPYC).", "r²SCAN+rVV10 relaxation, 3 runs (7 to 14 atoms): 64 to 118 s each on 16 vCPUs (AMD EPYC).", "r²SCAN+rVV10 single points, 90 runs (14 atoms): 34 to 483 s each on 16 vCPUs (AMD EPYC, Intel Xeon).", "r²SCAN+rVV10 band edges, 2 runs (7 to 14 atoms): 26 to 32 s each on 16 vCPUs (AMD EPYC)."]}